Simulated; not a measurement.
{"formula": "LiNpSb2O8", "space_group": "Cmmm", "property": "magnetic ground state among collinear orders", "method": {"name": "r²SCAN", "program": "dft", "known_error": "On compounds of Ce, Yb and the actinides in our tests, it told rightly whether a magnet has a net moment or is an antiferromagnet in 29 of 41, and gave moments to 30 of 43 that have no magnetic order."}, "notes": ["The moments are spins alone, and a site's is that within a sphere whose radius is about 0.4 of its atom's shortest bond.", "A label such as O3 counts that element's sites, in the structure's order.", "The values with spin–orbit coupling rest on a further run, with no atom moved and the spins started along c. All the others leave it out. A small change in an actinide's spin doesn't show that the coupling matters little.", "A partly filled 5f shell has several states in r²SCAN, and a calculation can end in one that is up to 0.1 eV per atom above the lowest, with another gap and another ranking of the magnetic orders.", "The moments on neptunium are the spins alone, without the orbital moment, which opposes the spin and is usually as large or larger. The real moments on neptunium, and their order, may be quite different, or they may vanish.", "r²SCAN puts the filled 5f levels of neptunium too high and the empty ones too low, so the real gap may be much wider than r²SCAN's, as it was by 1.5 to 2 eV in our tests of three dioxides."], "caution": "Some of these results are doubtful; see the notes after them.", "values": {"magnetic_order": "ferromagnetic", "kind_of_order_is_decided_in_this_method": false, "net_moment_μB_per_formula_unit": 2.0, "magnetisation_T": 0.15, "site_moments_μB": {"Np": 1.78, "O3": -0.05}, "with_spin_orbit": {"sizes_of_spin_moments_μB": {"Np": 1.67}, "net_spin_moment_μB_per_formula_unit": 1.9}, "without_it_on_the_same_k_points": {"sizes_of_spin_moments_μB": {"Np": 1.75}, "net_spin_moment_μB_per_formula_unit": 2.0}, "list_of_orders": [{"order": "spins opposed in all of the Np–Np pairs at 4.96 Å, all at 6.13 Å and none at 6.79 Å", "energy_meV_per_magnetic_atom": -142}, {"order": "spins opposed in all of the Np–Np pairs at 4.96 Å, none at 6.13 Å and none at 6.79 Å", "energy_meV_per_magnetic_atom": -142}, {"order": "spins opposed in half of the Np–Np pairs at 4.96 Å, all at 6.13 Å and none at 6.79 Å", "energy_meV_per_magnetic_atom": -140}, {"order": "spins opposed in half of the Np–Np pairs at 4.96 Å, none at 6.13 Å and all at 6.79 Å", "energy_meV_per_magnetic_atom": -140}, {"order": "parallel spins", "energy_meV_per_magnetic_atom": 0}]}, "structure": {"cell": {"a": 6.786, "b": 7.248, "c": 6.125}, "sites": [["Li", "2a", 0, 0, 0], ["Np", "2d", 0, 0, 0.5], ["Sb", "4l", 0, 0.5, 0.2426], ["O", "4i", 0, 0.319, 0], ["O", "4j", 0, 0.3219, 0.5], ["O", "8o", 0.2076, 0, 0.2556]], "relaxed_in": "r²SCAN", "starting_structure": "a calculated one from the Alexandria database"}, "ground_state": {"method": "r²SCAN", "program": "dft", "energy_above_hull_meV_per_atom": 49}, "notes_on_the_results": {"notes": ["By their coarse meshes of k-points, the list's energies can be several meV off.", "The magnetic order is undecided, since the states that were compared may fill their orbitals differently. The values are for the one that ends lowest.", "This is the lowest state found from nine collinear starts. The list's distances and energies, per Np, are from rougher runs with fewer k-points, on the structure relaxed from parallel spins. With the two compared states relaxed and with the full k-points, the best other state lies 128 meV per Np higher. The list leaves out further states, from −140 up.", "Started afresh as the opposed orders were, parallel spins lie at −139 meV per Np too, with another filling of the orbitals. So the differences from parallel spins in the list aren't couplings of the spins, and the order is in doubt."]}}